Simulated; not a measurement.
{"formula": "BaAu3In4", "space_group": "P4/mmm", "property": "electric field gradients and quadrupole couplings", "method": {"name": "r²SCAN", "program": "dft", "known_error": "These runs use's own PAW data, which differ from the ground state's."}, "notes": ["The gradients are for atoms at rest. Vzz is the tensor's principal value of largest size. A coupling is the size of eQVzz/h, for the isotope's tabulated quadrupole moment Q (Stone, IAEA, INDC(NDS)-0833, 2021). A site's number counts its element's sites in the structure's order.", "Spin–orbit coupling is left out, which can move the gradients at and beside Au and In. In our tests it moved some heavy elements' by next to nothing, and Bi's in Bi₂Se₃ by over half."], "caution": "Some of these results are doubtful; see the notes after them.", "structure": {"cell": {"a": 4.665, "c": 9.276}, "sites": [["Ba", "1a", 0, 0, 0], ["Au", "1b", 0, 0, 0.5], ["Au", "2h", 0.5, 0.5, 0.1503], ["In", "4i", 0, 0.5, 0.3245]], "relaxed_in": "r²SCAN", "starting_structure": "a calculated one from the Alexandria database"}, "values": {"sites": {"Ba": {"Vzz_1e21_V_per_m2": 8.09, "asymmetry": 0.0, "isotope": "137Ba", "quadrupole_coupling_size_MHz": 46.2, "highest_NQR_line_MHz": 23.1}, "Au1": {"Vzz_1e21_V_per_m2": 7.0, "asymmetry": 0.0, "Vzz_axis": "along c", "isotope": "197Au", "quadrupole_coupling_size_MHz": 92.6, "highest_NQR_line_MHz": 46.3}, "Au2": {"Vzz_1e21_V_per_m2": -15.4, "asymmetry": 0.0, "Vzz_axis": "along c (towards a neighbouring Au)", "isotope": "197Au", "quadrupole_coupling_size_MHz": 204, "highest_NQR_line_MHz": 102}, "In": {"Vzz_1e21_V_per_m2": 3.7, "asymmetry": 0.9, "isotope": "115In", "quadrupole_coupling_size_MHz": 69.1, "highest_NQR_line_MHz": 10.7}}}, "ground_state": {"method": "r²SCAN", "program": "dft", "energy_above_hull_meV_per_atom": 0, "magnetic_order": "none"}, "notes_on_the_results": {"notes": ["By Löwdin's projections in the DFT code, Au1's d orbitals hold 9.59 electrons, and dxy + dx²−y² − (dxz + dyz)/2 − dz² is −0.02, with z along the axis of Vzz; Au2's d orbitals hold 9.66 electrons, and dxy + dx²−y² − (dxz + dyz)/2 − dz² is −0.02, with z along the axis of Vzz. These counts move charge from anions to cations, so they compare only between sites with like neighbours, and to about 0.03 electron. A positive imbalance makes Vzz more positive, but uneven p orbitals, which aren't counted, often outweigh it.", "The gradient at Au1 and Au2 is less sure than the known error says. Those of linear gold(I) were 11 to 38% too small, and those of square-planar gold(III) up to 1.9 mm/s off, most of all where the measured one is near zero.", "At Ba and In, a coarser mesh of k-points may change the gradient by up to a quarter, or by 0.04 × 10²¹ V/m² where it is small.", "Where the asymmetry is near 1, Vzz's sign and axis say little."]}, "run_times": {"this_property": ["r²SCAN single point with electric field gradients (8 atoms, 1,960 k-points): 94 s on 4 vCPUs (Intel Xeon).", "r²SCAN single point with electric field gradients on a coarser k-mesh as a check (8 atoms, 968 k-points): 49 s on 4 vCPUs (Intel Xeon).", "r²SCAN single point (8 atoms, 432 k-points): 27 s on 4 vCPUs (AMD EPYC).", "Together these used 11 vCPU-minutes."]}}